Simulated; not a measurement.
{"film": "amorphous InGaZnO₄ (cooled at 270 K/ps)", "defect": "an oxygen vacancy", "method": "Plane-wave PAW DFT in VASP 6.6.1, with the potentials In_d, Ga_d_GW, Zn, O and H, at 450 eV, in a periodic amorphous cell of about 72 metal atoms, made self-consistent at the one k-point (¼, ¼, ¼). Each run begins with a rough one in PBEsol, which in a charged cell gives a BRMIX warning, as it starts from neutral atoms. Every run is a single point at a structure that r²SCAN relaxed in our DFT code, in a cell that a learned potential had quenched. A defect's structure is a minimum from a search about one site. It needn't be the lowest there, nor its charge the stable one. The cell has one defect for about 100 O, and a uniform background cancels any charge. Its O are matched to the perfect film's by the least movement, which also names any vacant site, and a distance from the defect is from the nearest of that site and its H. The O K edge is the absorption of X-rays by one O's 1s electron, in the dipole approximation, as the mean of three polarisations. The cell is made self-consistent, without spin, with a whole 1s electron or half of one taken from that O and from the cell, in the meta-GGA r²SCAN or LAK. With that density held, the empty levels are found at four special k-points. A line's energy is its level, plus the cost in total energy of the whole hole in the same functional, plus one constant for each method, which puts crystalline ZnO's highest peak at 537.6 eV, the median of seven published spectra, which span 1.1 eV. Lines are Gaussians, 1 eV wide at half height, and there are no vibrations or excitations of a second electron. Everything is for 528 to 548 eV. The edge is where the cross-section first reaches 0.25 Mb, the mean energy is weighted by it, and a peak is a maximum that stands out by 3% of the highest. An initial-state shift is the depth of r²SCAN's 1s level with no hole, less the mean in the perfect cell. For that, the levels of the half of the atoms that lie furthest from the defect are aligned with the perfect cell's. The O is the hydroxyl's, or at a vacancy the one within 4 Å whose level the vacancy changes most, up or down. It's compared with the O at the same site of the perfect film. A film's spectrum would be the mean over all its O. In, Ga and Zn count as bonded to O within 2.65, 2.35 and 2.5 Å, and to H within 2.45, 2.2 and 2.25, and H to O within 1.3.", "film's_making": "The film is modelled by 8 cubic, periodic and stoichiometric cells of 168 atoms, with no surface and no hydrogen of their own. A learned potential cooled each from a melt, at 270 K/ps from 1,900 to 700 K, at no pressure. r²SCAN relaxed the cells to zero pressure, though a cube keeps a shear stress of about 1 GPa, and aged them: it put a vacancy (neutral, and +2) or a proton at each O, or a hydride beside each metal atom, relaxed, undid that and relaxed again, and kept any form that was over 0.04 eV lower with no O–O or metal–metal bond. A wider search can still find lower ones. A sputtered or ALD film isn't made so, and its structure may differ.", "known_errors": "At three sites in r²SCAN with a whole hole, a 3×3×3 mesh in place of the four k-points changed the cross-section by 1% on average, and moved the edge and peaks by at most 0.1 eV, though a faint peak can come or go. No larger cell was tried, and no second code has repeated a spectrum.", "lab_check": "Six measured peaks of crystalline β-Ga₂O₃, In₂O₃ and Mg(OH)₂ were compared with our nearest ones. On the scale that we had fixed beforehand, from the highest peaks of ZnO and MgO, r²SCAN's with a whole hole were 1.0 eV off on average, or 30% of the peaks' spacing, which misses our bar of 15%. That matched different peaks of MgO, so after seeing the spectra we set the scale here on ZnO alone. On it the miss is 0.5 eV (15%) with a whole hole in either functional, which is no fresh test. Half a hole does as well on the oxides, but gives no separate first peak in the hydroxide. The heights weren't checked, and we found no measured spectrum of a film like these or of a defect.", "series": "O K edges: oxygen vacancies in amorphous InGaZnO₄ (cooled at 270 K/ps)", "cell": {"name": "cell 3, site 101", "atoms_with_no_defect": "In24 Ga24 Zn24 O96", "side_Å": 13.01, "film's_density_g/cm³": 5.75}, "charge": "0", "metals_about_the_vacant_site_in_the_perfect_film": "In2Ga", "atoms_within_4_Å_of_the_defect_or_described_below,_by_their_numbers_in_this_cell,_xyz_in_Å": "the vacant site: 0.00 0.00 0.00; In 9: 0.42 -0.80 0.39; In 19: 1.06 1.75 -0.73; O 160: -0.97 0.61 1.99; O 98: -1.19 -2.15 1.23; O 112: 1.69 -1.98 -1.03; O 113: 1.58 -0.95 2.21; O 124: -2.80 -0.72 -0.04; Ga 46: -2.28 -0.57 1.72; O 106: 0.67 2.86 1.06; O 80: 2.99 0.91 -1.13; Ga 35: -0.48 2.32 2.39; O 116: 0.22 2.94 -2.22; Zn 48: 3.31 -1.00 -1.44; Zn 56: -2.73 -2.72 0.05; Ga 33: 1.81 0.57 3.42", "about_this_form": ["This form is a minimum in r²SCAN, but not in HSE06. Relaxing it in HSE06 in our DFT code led to another structure, with a move of 1.3 Å and a formation energy about 0.2 eV lower. All values here, HSE06's included, are at r²SCAN's structure.", "In r²SCAN this form's highest filled level lies 0.3 to 0.7 eV under the conduction edge. "], "O": "atom 160", "is": "the most changed O within 4 Å", "neighbours_(and_how_many_O_each_metal_has)": "Ga at 1.79 Å (4 O), Ga at 1.82 Å (4 O), In at 2.55 Å (4 O)", "from_the_defect_Å": 2.3, "in_the_perfect_film": "Ga at 1.84 Å (4 O), Ga at 1.91 Å (4 O), Ga at 1.96 Å (4 O)", "moved_from_there_Å": 0.81, "initial-state_shift_in_r²SCAN_eV": -0.24, "of_which_the_change_from_the_perfect_film_eV": -1.15, "absorption_in_the_perfect_film": {"cross-section_in_Mb_at_every_0.5_eV_from_528_eV": {"r²SCAN, whole hole": "0.00 0.00 0.00 0.00 0.00 0.00 0.00 0.01 0.04 0.15 0.34 0.58 0.90 1.22 1.36 1.36 1.18 0.94 0.83 0.81 0.74 0.66 0.67 0.68 0.62 0.51 0.42 0.37 0.32 0.28 0.27 0.28 0.30 0.32 0.35 0.37 0.39 0.39 0.40 0.39 0.40", "r²SCAN, half a hole": "0.00 0.00 0.00 0.00 0.00 0.00 0.00 0.02 0.08 0.17 0.26 0.40 0.57 0.77 1.10 1.41 1.47 1.26 1.15 1.13 1.03 0.92 0.88 0.91 0.84 0.71 0.61 0.51 0.42 0.36 0.34 0.33 0.37 0.41 0.42 0.44 0.45 0.46 0.46 0.46 0.45", "LAK, whole hole": "0.00 0.00 0.00 0.00 0.00 0.00 0.00 0.01 0.05 0.17 0.38 0.61 0.94 1.24 1.31 1.26 1.12 0.96 0.86 0.78 0.66 0.61 0.65 0.64 0.59 0.50 0.40 0.34 0.30 0.27 0.26 0.28 0.30 0.33 0.36 0.38 0.39 0.38 0.38 0.38 0.38"}, "peaks_in_eV_(and_Mb)": {"r²SCAN, whole hole": "535.3 (1.38)", "r²SCAN, half a hole": "535.8 (1.48)", "LAK, whole hole": "535.0 (1.31), 539.2 (0.65)"}, "edge_eV": {"r²SCAN, whole hole": 532.78, "r²SCAN, half a hole": 532.93, "LAK, whole hole": 532.7}, "mean_energy_eV": {"r²SCAN, whole hole": 538.63, "r²SCAN, half a hole": 539.09, "LAK, whole hole": 538.58}}, "absorption_with_the_defect": {"cross-section_in_Mb_at_every_0.5_eV_from_528_eV": {"r²SCAN, whole hole": "0.00 0.00 0.00 0.00 0.00 0.02 0.07 0.17 0.30 0.41 0.56 0.71 0.88 1.01 0.94 0.88 0.88 0.86 0.86 0.79 0.63 0.52 0.48 0.47 0.49 0.52 0.48 0.43 0.42 0.43 0.46 0.46 0.39 0.36 0.35 0.31 0.30 0.29 0.29 0.31 0.31", "r²SCAN, half a hole": "0.00 0.00 0.00 0.00 0.02 0.06 0.11 0.17 0.24 0.33 0.44 0.57 0.78 0.97 1.00 0.96 0.95 1.03 1.13 1.03 0.83 0.68 0.60 0.60 0.67 0.67 0.60 0.53 0.52 0.55 0.60 0.54 0.47 0.44 0.39 0.37 0.35 0.34 0.35 0.34 0.34", "LAK, whole hole": "0.00 0.00 0.00 0.00 0.00 0.03 0.09 0.21 0.32 0.42 0.58 0.75 0.90 0.96 0.89 0.86 0.83 0.81 0.81 0.70 0.59 0.51 0.47 0.47 0.48 0.50 0.46 0.43 0.42 0.43 0.45 0.45 0.38 0.35 0.33 0.29 0.28 0.28 0.29 0.30 0.31"}, "peaks_in_eV_(and_Mb)": {"r²SCAN, whole hole": "534.5 (1.01), 540.4 (0.52), 543.3 (0.47)", "r²SCAN, half a hole": "534.8 (1.01), 537.0 (1.13), 540.2 (0.68), 543.0 (0.60)", "LAK, whole hole": "534.4 (0.97), 540.4 (0.50), 543.2 (0.46)"}, "edge_eV": {"r²SCAN, whole hole": 531.8, "r²SCAN, half a hole": 532.07, "LAK, whole hole": 531.67}, "mean_energy_eV": {"r²SCAN, whole hole": 538.48, "r²SCAN, half a hole": 538.82, "LAK, whole hole": 538.41}}, "change_from_the_perfect_film_eV": {"edge": {"r²SCAN, whole hole": -0.98, "r²SCAN, half a hole": -0.86, "LAK, whole hole": -1.03}, "mean energy": {"r²SCAN, whole hole": -0.15, "r²SCAN, half a hole": -0.27, "LAK, whole hole": -0.17}}, "run_times": ["r²SCAN ground state, with core levels and field gradients, in VASP, 2 runs (167 to 168 atoms): 626 to 805 s each on 16 vCPUs (AMD EPYC).", "r²SCAN single point with a core hole, and its absorption at that density, in VASP, 2 runs (167 to 168 atoms): 2,088 to 2,598 s each on 16 vCPUs (AMD EPYC).", "r²SCAN single point with half a core hole, and its absorption at that density, in VASP, 2 runs (167 to 168 atoms): 2,350 to 3,337 s each on 16 vCPUs (AMD EPYC, Intel Xeon).", "LAK single point with a core hole, and its absorption at that density, in VASP, 2 runs (167 to 168 atoms): 1,876 to 2,644 s each on 16 vCPUs (AMD EPYC, Intel Xeon).", "LAK ground state, with core levels and field gradients, in VASP, 2 runs (167 to 168 atoms): 549 to 920 s each on 16 vCPUs (Intel Xeon)."]}